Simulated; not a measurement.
{"formula": "Mg3Zn3Ga", "space_group": "C2/m", "property": "optical response and colour of a metal", "method": {"name": "r²SCAN", "program": "dft", "known_error": "In our tests on 21 metals, its reflectance near 633 nm missed the measured one by 4 percentage points in the median, but by 19 to 28 in copper, TiN and AuAl₂, and in an earlier test by 38 in VN."}, "notes": ["The spectrum is that of independent particles, without local fields or spin–orbit coupling. The free electrons' damping isn't calculated, but taken as 0.1 eV. The transitions between bands are smeared by 0.1 eV, and their lifetimes, which would smooth peaks and dips, are left out.", "A reflectance is a flat surface's at normal incidence, and the colour is that of its mirror reflection in daylight. They and ε are means over polarisations. The film is free-standing and has that mean ε, and the sunlight is AM1.5G. The sphere is far smaller than the wavelength, and a value for a range is a mean over photon energy.", "The lowest plasmon is taken as the first energy at which ε₁ rises through zero with an ε₂ under 2, or under 5 if that zero is sharp. The strongest peak of energy loss can lie far higher. Over 8 eV ε₁ often grazes zero, so the plasmon can be many eV wide, and another zero could have counted. Its energy hasn't been tested against measurement."], "structure": {"cell": {"a": 10.227, "b": 3.276, "c": 15.296, "beta": 105.43}, "sites": [["Mg", "4i", 0.0175, 0, 0.1366], ["Mg", "4i", 0.1309, 0, 0.4274], ["Mg", "4i", 0.2465, 0, 0.7154], ["Zn", "4i", 0.3646, 0, 0.985], ["Zn", "4i", 0.4036, 0, 0.4276], ["Zn", "4i", 0.4818, 0, 0.2816], ["Ga", "4i", 0.2876, 0, 0.1352]], "relaxed_in": "r²SCAN", "starting_structure": "a calculated one from the Alexandria database"}, "values": {"unscreened_plasma_energy_of_free_electrons_eV": 6.04, "least_unscreened_plasma_energy_over_polarisations_eV": 4.69, "polarisation_of_plasmon_and_onset": "in the direction in which the crystal conducts best", "lowest_plasmon_eV": 12.22, "interband_onset_eV": null, "reflectance_percent": {"450 nm": 80, "550 nm": 78, "633 nm": 76, "650 nm": 76}, "permittivity_at_633_nm": {"ε1": -23, "ε2": 35}, "interband_ε2": {"0.5 eV": 115, "0.75 eV": 53, "1 eV": 36, "1.25 eV": 36, "1.5 eV": 42, "2 eV": 33, "3 eV": 11, "5 eV": 1.9}, "plasmonic_quality_−ε1/ε2_at_633_nm": 0.68, "colour_CIELAB": {"L*": 90, "a*": -1, "b*": -2, "C*": 2}, "sunlight_absorbed_by_an_opaque_piece_percent": 22, "daylight_through_a_10_nm_film_percent": 11, "width_of_hyperbolic_range_eV": 0.0, "absorption_of_a_small_sphere_in_water_um2_per_um3": {"400 to 700 nm": 7.1, "700 to 1350 nm": 2.4}, "mean_interband_ε2_from_800_to_2500_nm": 48}, "ground_state": {"method": "r²SCAN", "program": "dft", "energy_above_hull_meV_per_atom": 73, "magnetic_order": "none"}, "notes_on_the_results": {"notes": ["The free electrons' plasma energy is 6.04 eV (7.4 along b, 5.7 at 3° from c and 4.7 nearly perpendicular to the bc plane). The plasmon is given for light polarised in the direction in which the crystal conducts best. With the transitions between bands, the lowest plasmon lies at 12.22 eV, where that polarisation's ε₁ rises through zero and ε₂, with the free electrons' part, is 0.34.", "Up to 8 eV, the mean ε₂ of the transitions between bands has a local peak of 50 at 1.6 eV. For light polarised in the direction in which the crystal conducts best, the ε₂ of the transitions between bands is already over 1 at 0.3 eV, the lowest energy that is looked at, so no onset is given. A clear window, in which it stays under 1 just above the plasmon, is looked for only where the plasmon lies under 5 eV.", "At 633 nm, depending on the polarisation, the reflectance runs from 71 to 79%, a contrast of 8 points.", "The absorption of a small sphere of it in water has no strong, clear peak between 0.5 and 5 eV, but rises to 96 μm² per μm³ by 5 eV. The sphere's plasmon needs ε₁ near −3.5 and a small ε₂.", "From 0.92 eV to 1.65 eV, ε₁ is negative for one polarisation and positive for another. But to count as hyperbolic it has to be larger in size than ε₂ in both, and no such range is 0.05 eV wide. Within that stretch it comes nearest at 1.16 eV, where ε is −61 + 36i along b and 24 + 38i along a."]}, "run_times": {"this_property": ["r²SCAN single point with independent-particle optics (14 atoms, 300 k-points, 155 bands, k·p interpolation between the k-points): 1.7 min on 16 vCPUs (Intel Xeon)."]}}